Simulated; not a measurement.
{"formula": "RbPu2Cl7", "space_group": "Cmmm", "property": "orbital make-up of the electronic states", "method": {"name": "r²SCAN+U (U = 1 eV on Pu), with Löwdin's projections of the states", "program": "dft", "known_error": "We haven't tested it with a U on an f shell, and without a U another choice of orbitals often changes a share by 10 to 60% of itself, and typically moves a centre by 0.1 eV, or by 0.3 for an early metal's d and 0.7 for a metal's p."}, "notes": ["The DFT code projects the states on free atoms' orbitals, made orthogonal by Löwdin's method, and our own script averages over energy, so counts and shares are approximate.", "A shell's centre is the mean energy of the middle 80% of its filled states, over all its element's atoms, and its marks are the means around their 10% and 90% points. Its count includes its share of the bonds, so a formally empty shell has one too.", "Energies are from the valence-band top, and states are counted down to −12 eV, or −17 for Rb 4p, Pu 6d and Cl 3p. A shell may have gaps between its marks, so its centre is a mean and needn't be a level. Weight in a distant band can pull a mark far out, and the centre too.", "The U lowers the filled states of the shell that it acts on and raises the empty ones, so these figures depend on its size.", "In reality the 5f states of Pu are much changed by spin–orbit coupling and by correlation, which are left out, so their figures are only a rough guide.", "The shares of the highest filled and the lowest empty state are means over any states that are degenerate with them. Those within 0.3 eV can differ, since a flatter band nearby can outweigh that state.", "The rest of the states lies in shells that aren't named, such as most elements' outer s, or in no orbital, as between the atoms. Most metals' empty p shells aren't projected on, so their neighbours' counts and shares take in part of that weight.", "The d shell of Pu is wide enough to take in part of the neighbours' states, so its weight in the filled states can be too high.", "These states are calculated without spin–orbit coupling, which would split Rb 4p.", "The remaining notes are on the crystal's structure and ground state.", "With spin–orbit coupling a gap in r²SCAN+U is usually too narrow, so it needn't be nearer the real one than the gap without.", "r²SCAN+U can choose the wrong magnetic order, or give one to a crystal that really has none."], "caution": "The crystal's structure or ground state is in some doubt; see the notes after the results.", "values": {"filled_shells": {"Rb 4p": {"electrons_per_atom": 6.0, "centre_eV": -10.3, "lower_mark_eV": -10.4, "upper_mark_eV": -10.2}, "Pu 6d": {"electrons_per_atom": 1.8, "centre_eV": null, "lower_mark_eV": null, "upper_mark_eV": -2.4}, "Pu 5f": {"electrons_per_atom": 5.2, "centre_eV": -0.57, "lower_mark_eV": -2.3, "upper_mark_eV": -0.1}, "Cl 3p": {"electrons_per_atom": 5.4, "centre_eV": -2.62, "lower_mark_eV": -3.8, "upper_mark_eV": -1.6}}, "shares_within_0.3_eV_of_the_valence_band_top_percent": {"Pu 5f": 95, "Cl 3p": 4, "the rest": 1}, "shares_within_0.3_eV_of_the_conduction_band_bottom_percent": {"Pu 5f": 93, "Cl 3p": 4, "Pu 6d": 1, "the rest": 2}, "shares_of_the_highest_filled_state_percent": {"Pu 5f": 90, "Cl 3p": 9, "the rest": 1}, "shares_of_the_lowest_empty_state_percent": {"Pu 5f": 95, "Cl 3p": 3, "Pu 6d": 2, "the rest": 1}}, "structure": {"cell": {"a": 8.707, "b": 14.015, "c": 5.429}, "sites": [["Rb", "2a", 0, 0, 0], ["Pu", "4j", 0, 0.3036, 0.5], ["Cl", "2c", 0.5, 0, 0.5], ["Cl", "4i", 0, 0.2903, 0], ["Cl", "8q", 0.1872, 0.1388, 0.5]], "relaxed_in": "r²SCAN+U (U = 1 eV on Pu)", "starting_structure": "a calculated one from the Alexandria database"}, "ground_state": {"method": "r²SCAN+U", "program": "dft", "energy_above_hull_meV_per_atom": 36, "magnetic_order": "antiferromagnetic"}, "notes_on_the_results": {"notes": ["Part of Pu 6d lies far down, among the s bands, which pull its lower mark down to −14.8 eV, and can pull its centre too, which comes out at −5.72 eV, so neither is given as a value.", "The highest energy at which Rb 4p holds most of the states is −10.24 eV, and the next band begins 5.50 eV above that.", "The remaining notes are on the crystal's structure and ground state.", "The ground state's moments on plutonium are the spins alone, without the orbital moments that spin–orbit coupling brings. The real moments on plutonium, and their order, may be quite different, or they may vanish.", "The electrons with a U may settle in several states, and this is the lowest that a search found in this cell."]}, "run_times": {"this_property": ["r²SCAN+U single point with density of states (20 atoms, 36 k-points, 392-point k-mesh for the density of states, spin-polarised): 4.4 min on 16 vCPUs (Intel Xeon)."]}}